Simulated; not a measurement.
{"material": "amorphous Zn₅₈Ga₄₂ oxide", "family": "amorphous oxide semiconductors", "design": {"base": "Zn", "second": "Ga", "second_percent": 42, "third": null, "third_percent": 0, "fourth": null, "fourth_percent": 0}, "nominal_atomic_percent": {"Ga": 19.0, "O": 54.75, "Zn": 26.24}, "method": "One cell of this glass, which learned potentials quenched from the melt and DFT then relaxed. One cell's values scatter about the glass's. Springs kept the hot anions from pairing. So fast a quench leaves more disorder than a real glass has, and the composition may really crystallise or unmix. VASP then calculated the cells in r²SCAN+rVV10 at one k-point, without spin. A cell counts as relaxed if no force is over 0.15 eV/Å. A learned potential proposes how the ions follow a strain or a field, and directions in which it slides are pinned. That can leave one cell's modulus a fifth too high. The moduli are Voigt's averages, an upper bound. Neighbours are counted within 1.32 times the cation's usual distance to its three nearest anions, and their means are over the cations. The mean bond length averages each kind of bond's median. The formation energy is from the elements' crystals and molecules, whose runs had their own cutoff and k-meshes, with no correction. The electrons' responses are plain r²SCAN's. ε∞ is from our DFT code, by perturbation theory on a 3×3×3 mesh, with the cells as VASP had relaxed them. The ions' part of κ is VASP's, with Born charges from a finite field at one k-point. The spectrum is VASP's, of independent electrons on a 3×3×3 mesh, with the empty bands raised by HSE06's shift. Tauc's line is fitted where α is 30,000 to 200,000 per cm, and no gap is given where it ends well below the cells' lowest transitions. The index is at 633 nm, from our DFT code's ε∞, with that spectrum's dispersion.", "check_against_measurements": {"summary": "Against measurements on dense films and bulk glasses of oxides and oxynitrides, this method's mean error, and its root-mean-square error in a change, were: density 1% low and 5% (45 cases); Young's modulus 18% low and 21% (29 cases); index 1% high and 3% (34 cases); dielectric constant κ 3% low and 37% (76 cases); Tauc gap 13% low and 23% (31 cases, and 1 with no value). Over amorphous materials of all sorts, they were 1% high and 2% for 50 bond lengths, and 1% high and 13% for 53 coordination numbers. No formation energy or thermal conductivity was compared. Those cases had ε∞ from VASP's finite field at one k-point, so the index and κ with our DFT code's ε∞ haven't been compared with measurements.", "properties": {"density": {"bar": "met", "least_change_taken_as_resolved": "12%"}, "Young's modulus": {"bar": "missed, with an error in a change of 21% (23% among films), against a bar of 11% and 64% for predicting no change", "least_change_taken_as_resolved": "26%"}, "refractive index": {"bar": "missed, with an error in a change of 4.1% among films, against a bar of 3.5% and 19% for predicting no change", "least_change_taken_as_resolved": "7%"}, "dielectric constant κ": {"bar": "missed, with an error in a change of 37% (45% among films), against a bar of 15% and 90% for predicting no change", "least_change_taken_as_resolved": "57%"}, "mean bond length": {"bar": "missed, with an error in a change of 2.7% among films, against a bar of 2% and 22% for predicting no change", "least_change_taken_as_resolved": "4%"}, "mean coordination number": {"bar": "missed, with an error in a change of 13% (15% among films), against a bar of 10% and 69% for predicting no change", "least_change_taken_as_resolved": "17%"}}}, "atoms_in_the_cell": {"Ga": 20, "O": 57, "Zn": 27}, "density_g_per_cm3": 5.495, "youngs_modulus_gpa": 103.39, "mean_coordination": 4.468, "mean_bond_length_angstrom": 1.955, "formation_energy_ev_per_atom": -1.765, "static_dielectric_constant": 14.245, "refractive_index": 2.038, "bulk_modulus_gpa": 107.259, "shear_modulus_gpa": 38.597, "electronic_dielectric_constant": 3.967, "hse06_gap_between_levels_at_gamma_ev": 2.478, "failures": [], "structure_from_the_learned_potential": {"cubic_cell_side_angstrom": 10.766, "positions_angstrom": {"Ga": [[2.134, 8.708, 2.174], [6.474, 3.495, 6.809], [4.677, 1.863, 8.654], [0.996, 3.939, 6.502], [4.061, 2.085, 2.317], [8.863, 4.678, 7.916], [7.593, 8.981, 2.992], [7.659, 8.061, 10.395], [3.952, 2.477, 5.72], [9.123, 4.694, 4.864], [3.61, 5.098, 7.909], [4.661, 9.129, 8.602], [6.493, 6.707, 8.132], [7.211, 0.653, 8.459], [0.43, 5.834, 2.092], [9.59, 1.845, 6.68], [8.409, 7.814, 6.058], [7.951, 5.871, 2.339], [2.749, 3.408, 10.652], [6.687, 3.114, 3.63]], "O": [[1.342, 10.526, 5.829], [6.615, 7.483, 6.235], [9.085, 0.895, 8.24], [9.43, 0.77, 5.211], [4.575, 3.81, 7.06], [7.816, 1.738, 3.37], [6.781, 7.212, 3.06], [2.203, 5.394, 6.786], [9.641, 5.659, 3.169], [4.368, 0.426, 1.604], [3.569, 8.595, 9.937], [0.908, 10.583, 8.879], [8.511, 3.363, 6.435], [6.985, 10.646, 6.741], [5.899, 2.574, 5.268], [9.694, 8.668, 7.051], [10.659, 3.756, 4.967], [1.256, 7.51, 5.405], [8.042, 6.519, 9.27], [7.39, 4.785, 4.066], [6.406, 8.441, 8.93], [2.872, 3.384, 1.749], [0.452, 2.375, 7.428], [2.689, 4.986, 9.625], [9.359, 6.259, 5.817], [1.747, 5.242, 3.207], [0.773, 1.5, 2.92], [4.114, 9.028, 6.821], [0.521, 7.694, 2.43], [2.814, 9.531, 3.694], [10.659, 5.102, 7.789], [8.904, 8.632, 4.451], [4.502, 2.916, 10.171], [9.833, 1.608, 0.59], [8.63, 7.122, 1.058], [9.101, 9.245, 10.246], [6.286, 9.861, 4.079], [7.125, 5.128, 7.351], [6.524, 8.973, 1.023], [4.287, 5.772, 4.229], [5.479, 3.233, 2.308], [7.673, 4.447, 1.079], [3.345, 7.447, 1.72], [1.56, 2.137, 10.251], [3.794, 1.376, 4.067], [8.961, 10.036, 2.265], [6.429, 2.313, 8.196], [3.571, 1.404, 7.254], [4.942, 5.748, 0.854], [9.06, 3.67, 9.463], [2.292, 3.116, 5.303], [1.197, 9.761, 0.946], [0.137, 5.21, 0.442], [5.224, 0.093, 9.125], [4.717, 6.395, 8.505], [7.221, 1.028, 10.438], [0.862, 7.573, 8.985]], "Zn": [[5.761, 4.055, 0.521], [1.922, 0.607, 4.197], [4.572, 10.341, 3.352], [5.289, 7.571, 1.66], [0.417, 7.06, 7.173], [1.331, 3.327, 3.571], [1.731, 9.13, 9.789], [0.954, 0.984, 0.948], [2.547, 8.965, 5.695], [2.544, 6.032, 4.944], [8.219, 2.704, 0.208], [5.803, 9.34, 6.004], [10.114, 8.701, 1.175], [7.368, 0.688, 5.006], [5.67, 10.7, 0.314], [5.993, 6.329, 4.705], [10.528, 2.182, 9.44], [9.622, 1.106, 3.125], [9.977, 9.783, 8.606], [3.786, 6.71, 10.334], [10.447, 7.36, 4.236], [10.286, 9.884, 5.64], [3.651, 5.377, 2.404], [0.857, 5.761, 9.505], [9.028, 5.407, 10.609], [8.662, 0.08, 0.515], [1.762, 0.781, 7.508]]}}, "structure_relaxed_by_dft": {"cubic_cell_side_angstrom": 10.716, "positions_angstrom": {"Ga": [[2.148, 8.671, 2.151], [6.459, 3.445, 6.79], [4.645, 1.911, 8.562], [1.009, 3.957, 6.474], [3.997, 2.048, 2.285], [8.801, 4.877, 7.796], [7.559, 8.943, 2.958], [7.654, 8.028, 10.327], [3.925, 2.427, 5.683], [9.057, 4.648, 4.848], [3.609, 5.088, 7.91], [4.632, 9.095, 8.568], [6.434, 6.709, 8.073], [7.162, 0.616, 8.436], [0.426, 5.781, 2.094], [9.536, 1.871, 6.649], [8.373, 7.763, 6.079], [7.886, 5.82, 2.329], [2.731, 3.39, 10.605], [6.627, 3.082, 3.589]], "O": [[1.314, 10.468, 5.789], [6.559, 7.483, 6.214], [9.043, 0.901, 8.204], [9.388, 0.774, 5.18], [4.51, 3.673, 7.187], [7.758, 1.706, 3.323], [6.753, 7.18, 3.059], [2.231, 5.419, 6.766], [9.588, 5.692, 3.209], [4.292, 0.384, 1.575], [3.608, 8.615, 9.98], [0.943, 10.509, 8.826], [8.439, 3.365, 6.368], [6.96, 10.575, 6.704], [5.84, 2.568, 5.241], [9.685, 8.603, 7.051], [10.617, 3.735, 4.934], [1.207, 7.46, 5.38], [8.093, 6.499, 9.097], [7.336, 4.752, 4.013], [6.405, 8.433, 8.907], [2.792, 3.354, 1.756], [0.468, 2.376, 7.384], [2.701, 4.984, 9.623], [9.148, 6.097, 5.999], [1.758, 5.232, 3.207], [0.775, 1.491, 2.883], [4.071, 8.947, 6.796], [0.532, 7.653, 2.366], [2.813, 9.449, 3.697], [10.673, 5.093, 7.776], [8.868, 8.547, 4.454], [4.484, 2.868, 10.161], [9.791, 1.652, 0.554], [8.578, 7.036, 1.004], [9.086, 9.221, 10.208], [6.265, 9.826, 4.055], [6.96, 5.106, 7.306], [6.523, 8.942, 1.041], [4.293, 5.734, 4.218], [5.39, 3.23, 2.297], [7.629, 4.385, 1.066], [3.344, 7.386, 1.708], [1.556, 2.13, 10.128], [3.754, 1.34, 4.04], [8.973, 9.972, 2.276], [6.442, 2.299, 8.196], [3.579, 1.292, 7.161], [4.964, 5.723, 0.841], [8.975, 3.716, 9.322], [2.321, 3.182, 5.269], [1.208, 9.748, 0.949], [0.124, 5.1, 0.467], [5.202, 0.111, 9.052], [4.662, 6.442, 8.484], [7.185, 0.992, 10.412], [0.935, 7.512, 9.019]], "Zn": [[5.736, 4.012, 0.492], [1.893, 0.559, 4.148], [4.556, 10.28, 3.332], [5.287, 7.53, 1.659], [0.485, 7.054, 7.199], [1.342, 3.305, 3.544], [1.764, 9.1, 9.77], [0.948, 1.005, 0.895], [2.513, 8.911, 5.684], [2.546, 5.995, 4.919], [8.157, 2.691, 0.093], [5.735, 9.316, 5.956], [10.109, 8.665, 1.122], [7.343, 0.673, 4.98], [5.605, 10.632, 0.292], [5.988, 6.29, 4.719], [10.462, 2.283, 9.364], [9.588, 1.123, 3.124], [9.937, 9.789, 8.564], [3.737, 6.705, 10.332], [10.423, 7.378, 4.162], [10.221, 9.83, 5.622], [3.667, 5.328, 2.393], [0.842, 5.685, 9.497], [8.971, 5.348, 10.539], [8.634, 0.103, 0.562], [1.758, 0.784, 7.468]]}}, "run_times": ["r²SCAN response to a field in our DFT code, 4 runs (97 to 104 atoms): 25 to 32 s each on one H100."]}